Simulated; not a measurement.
{"formula": "ZrNi4As2", "space_group": "P4_2/mnm", "property": "plasma frequency and Fermi velocity", "method": {"name": "r²SCAN", "program": "The DFT code and BoltzTraP2 26.3.1", "known_error": "In our tests on 28 metals, its plasma frequencies missed the measured ones by 13% in the median and were mostly too high, most of all in the magnets Fe and FeSn, at 1.7 and 2.6 times the measured."}, "notes": ["BoltzTraP2 interpolated the bands from 728 irreducible k-points. The sums over the Fermi surface are at 300 K, without spin–orbit coupling. The plasma frequency is Drude's, unscreened. All electrons are taken to have one mean free path λ, which isn't calculated. Correlations that make electrons heavier are left out.", "These are the figures of the magnetic order that is given, and can change much with that order."], "caution": "The crystal's structure or ground state is in some doubt; see the notes after the results.", "structure": {"cell": {"a": 7.037, "c": 3.719}, "sites": [["Zr", "2a", 0, 0, 0], ["Ni", "8i", 0.1559, 0.5895, 0], ["As", "4f", 0.2829, 0.2829, 0]], "relaxed_in": "r²SCAN", "starting_structure": "a calculated one from the Materials Project"}, "values": {"plasma_frequency_eV": 3.2, "rms_fermi_velocity_1e5_m_per_s": 2.66, "resistivity_times_mean_free_path_1e-16_ohm_m2": 14.0, "lowest_plasma_frequency_eV": 2.92, "highest_plasma_frequency_eV": 3.7, "resistivity_times_mean_free_path_along_best_axis_1e-16_ohm_m2": 10.3, "resistivity_times_mean_free_path_along_worst_axis_1e-16_ohm_m2": 17.0, "spin_polarisation_of_current_percent": 14}, "ground_state": {"method": "r²SCAN", "program": "dft", "energy_above_hull_meV_per_atom": 0, "magnetic_order": "ferromagnetic", "kind_of_order_is_decided_in_this_method": false}, "notes_on_the_results": {"notes": ["The plasma frequency is 2.92 eV in the ab plane and 3.70 along c, with a root mean square of 3.20.", "The resistivity times λ is 17.0 × 10⁻¹⁶ Ω m² in the ab plane and 10.3 along c, with a harmonic mean of 14.0.", "The mean plasma frequency is 2.42 eV for the majority spin and 2.10 eV for the minority spin, which add in squares. In these sums the two spins have 0.32 and 0.41 states per eV and atom, with root-mean-square velocities of 3.04 and 2.33 × 10⁵ m/s. With one relaxation time, the current's spin polarisation is 14%, in favour of the majority spin.", "The remaining notes are on the crystal's structure and ground state.", "The magnetic order is undecided, since the lowest states are too close to rank with confidence. DFT often gives a metal weak moments that the real one lacks, so this one's may not be real."]}, "run_times": {"this_property": ["r²SCAN single point with band energies, 8 runs (14 atoms, 450 k-points, spin-polarised): from 23 s (bands at 54 k-points) to 44 s (bands at 320 k-points) on 16 vCPUs (AMD EPYC), summing to 4.8 min.", "BoltzTraP2, band interpolation and Boltzmann transport, 4 runs (14 atoms): from 4 s (17 bands, 54 irreducible k-points) to 10 s (17 bands, 728 irreducible k-points) on 4 vCPUs (AMD EPYC), summing to 22 s.", "Together these used 78 vCPU-minutes."]}}